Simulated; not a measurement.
{"formula": "CsHoZnTe3", "space_group": "Cmcm", "property": "the band gap in LAK, TASK, mTASK or HLE17, semilocal stand-ins for a hybrid", "method": {"name": "a meta-GGA made for gaps, starting from the crystal as relaxed in r²SCAN+rVV10", "program": "VASP 6.6.1", "settings": {"functional": "HLE17"}, "run_in": "HLE17", "in_general": "Each meta-GGA is self-consistent on the ground state's structure and magnetic order, without spin–orbit coupling. Against measured gaps, our mean signed errors for s–p semiconductors and for insulators over 4.5 eV were: TASK +0.1 and −0.5 eV, mTASK +0.4 and +0.5, LAK −0.2 and −2.4, HLE17 −0.3 and −1.7, and r²SCAN −0.6 and −2.5. All were low for oxides with empty d shells, and TASK averaged −0.7 in oxides and fluorides. VASP gives the levels, and our own scripts find the band edges. Any check in GPAW calls Libxc through a wrapper of our own for LAK and HLE17, and makes some of its PAW files afresh.", "caveats": ["HLE17's authors scaled its exchange and correlation empirically, partly to match semiconductors' measured band gaps, and this crystal may have been among those used.", "Our PAW files hold the 4f electrons of Ho in the core, as those of a trivalent ion, so its 4f moments and levels are left out unless a method treats that shell by name."]}, "values": {"band_gap_in_HLE17_in_eV": 1.92, "excess_of_the_least_direct_gap_over_the_band_gap_in_HLE17_in_eV": 0}, "structure": {"cell": {"a": 4.364, "b": 16.744, "c": 11.568}, "sites": [["Cs", "4c", 0, 0.2554, 0.25], ["Ho", "4a", 0, 0, 0], ["Zn", "4c", 0, 0.5402, 0.25], ["Te", "4c", 0, 0.9419, 0.25], ["Te", "8f", 0, 0.3775, 0.5562]], "relaxed_in": "r²SCAN+rVV10", "starting_structure": "a measured one from the Crystallography Open Database"}, "notes_on_the_results": {"notes": ["Band gap in HLE17, by VASP, on the structure that r²SCAN+rVV10 gave: 1.92 eV, direct, at Γ.", "Band gap in r²SCAN+rVV10 itself, by our DFT code in the ground state: 1.70 eV, direct, at Γ."]}, "run_times": {"this_calculation": ["VASP, HLE17 ground state and band-edge search (12 atoms, 24 k-points): 4.8 min on 16 vCPUs (AMD EPYC)."]}}